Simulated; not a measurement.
{"material": "amorphous SiO₂/largely crystalline HfO₂ with an oxide layer of 75% W and 25% Mo", "family": "dipole layers between amorphous silica and largely crystalline hafnia", "design": {"dopant": "W", "codopant": "Mo", "share": 25}, "added_cations_1e14_per_cm2": {"Mo": 1.81, "W": 5.44}, "method": "Learned potentials made this structure. NEP89 quenched the two films, and PET-MAD relaxed them, and then, with every mass set to 25 u, melted the middle of the stack at 5000 K, held it at 3200 K for 4.5 ps, cooled it to 1400 K in 9 ps and then to 100 K, and relaxed it. r²SCAN at 500 eV (PAW, Γ point, dipole correction) then relaxed it for up to 12 steps, towards 0.12 eV/Å. Atoms tagged 0 stayed where the potentials put them, and those tagged 2 moved as one body. The undoped stacks' and crystalline oxides' values were calculated beforehand in the DFT code, with the same PAW files. A threshold shift is the vacuum step of a blank, which is the same stack with a layer of HfO₂, less this stack's.", "check_against_measurements": "This method missed its check: for six elements, differences between mean shifts were 0.32 V off, where 0.25 was allowed and predicting no change gives 0.44. That supports a large change's direction, and not its size. The other quantities are unchecked. No measured shift was compared for Mo. No measured shift was compared for W.", "limits": "There is no silicon channel, gate metal or fixed charge, and the layer was put at the interface by hand. The potentials have no explicit long-range electrostatics. PET-MAD's energies favour large dipoles more than r²SCAN's do, so it probably exaggerates differences between layers. The slab's free faces can set its gap. The melt's height is fixed by an assumed volume for each oxide, which the added thickness mostly repeats.", "note": "This is one small glass. Its step scatters from glass to glass by 0.6 to 1.2 V, depending on the layer, so only the mean of many is a prediction. A state's shares are as the DFT code divides it among the atoms, and another division would give other shares.", "zero_of_the_shifts": "The blank only adds HfO₂ to HfO₂, which should shift nothing, yet its vacuum step lies 0.26 ± 0.05 V from that of the stack with no layer, for an unknown cause. So the zero of these shifts is unsure by about that much, and those from the blank were mostly more negative than the measured ones. This layer's mean shift is negative from the blank and positive from the stack with no layer, so the calculation doesn't show which way it moves a threshold.", "threshold_shift_of_all_cells_V": {"mean": -0.197, "standard_error": 0.074, "cells": 125, "mean_from_the_stack_with_no_layer": 0.069}, "r2SCAN": {"vacuum_step_hafnia_less_silica_eV": -1.369, "slab_gap_eV": 2.567, "highest_filled_state_shares": {"O": 0.94, "Si": 0.0, "Hf": 0.06, "Mo": 0.0, "W": 0.0}, "lowest_empty_state_shares": {"O": 0.36, "Si": 0.0, "Hf": 0.05, "Mo": 0.58, "W": 0.01}, "threshold_shift_V": 0.03, "largest_force_left_eV_per_angstrom": 0.134, "dopants": {"Mo": {"effective_coordination_number": 4.26, "oxygen_bond_angstrom": 1.808, "share_of_its_oxygens_on_Si": 0.0, "share_of_its_oxygens_on_Hf": 0.78}, "W": {"effective_coordination_number": 4.56, "oxygen_bond_angstrom": 1.83, "share_of_its_oxygens_on_Si": 0.28, "share_of_its_oxygens_on_Hf": 0.32}}, "Si_O_Si_bridges": 44, "oxygens_on_one_Si": 8, "O_O_bonds": 0}, "structure_from_the_learned_potentials": {"cell_angstrom": [10.5, 10.5, 31.0], "elements": "O Si O O O O Si O O O Si O O O Si O O Si O Si O Si O O O Si O Si Si O Si Si O O O O Si O O O O O Si O O O O O Si Si Si Si O O O O O O O O Si O O Si Si Si O O Si O Si O Hf O O O Hf Hf Hf O O O Hf Hf O O O Hf Hf O O Hf O O O O Hf O O Hf Hf Hf O O O O O O Hf O Hf O O O O O Hf O Hf Hf O Hf O Hf O O O O O O Hf O Hf O O O O O Hf Hf O O O O Mo O O O W O O O Mo O O W O W O W O O O W O O O O O O W O O O O O", "tags": "10101111011001011011101010001011110111000010000100101010010000010110110022222221112212211212111112211222112221112121212121212121221122121211121111111111111111111111111111111111", "positions_angstrom": [[6.026, 4.123, 17.435], [9.276, 6.598, 8.865], [1.261, 10.206, 10.071], [2.996, 5.014, 5.148], [7.519, 2.945, 10.778], [8.137, 5.232, 12.463], [0.561, 4.617, 14.83], [10.48, 9.988, 12.191], [1.563, 6.036, 6.879], [8.538, 6.366, 10.271], [0.096, 0.464, 10.916], [9.256, 2.443, 7.432], [2.486, 1.594, 8.872], [8.517, 10.418, 13.693], [8.118, 1.306, 7.321], [9.05, 0.696, 10.473], [1.214, 5.029, 13.384], [5.619, 5.34, 8.419], [3.66, 0.774, 11.104], [2.753, 0.33, 9.836], [8.536, 2.65, 13.022], [3.418, 9.474, 7.402], [3.182, 3.43, 12.985], [8.483, 7.932, 8.346], [5.223, 1.787, 13.034], [4.455, 5.193, 5.851], [5.246, 6.572, 5.488], [1.819, 4.564, 6.215], [4.744, 3.282, 13.36], [4.248, 5.209, 7.509], [5.033, 0.59, 11.955], [0.668, 3.428, 10.348], [9.936, 3.418, 14.988], [9.822, 4.037, 10.988], [0.328, 7.123, 8.811], [8.416, 8.097, 12.23], [9.379, 9.147, 13.019], [1.881, 4.333, 10.886], [0.644, 3.569, 8.72], [4.739, 2.2, 7.565], [10.146, 8.079, 6.437], [4.772, 8.794, 6.826], [7.845, 6.669, 11.704], [6.522, 4.073, 7.9], [7.016, 1.912, 6.287], [3.622, 9.763, 9.005], [6.17, 6.789, 7.947], [6.39, 0.548, 11.061], [5.922, 2.996, 6.809], [5.887, 7.631, 6.573], [7.568, 1.378, 10.308], [8.675, 8.676, 6.921], [4.814, 9.747, 12.825], [8.685, 10.321, 6.97], [0.747, 1.952, 11.047], [0.257, 4.085, 6.112], [2.465, 3.141, 6.737], [6.216, 6.793, 11.724], [2.119, 8.528, 7.255], [7.323, 1.287, 8.736], [10.026, 3.853, 7.566], [3.101, 0.407, 6.669], [5.366, 3.873, 5.549], [5.122, 5.603, 11.547], [0.922, 7.451, 7.318], [8.474, 3.768, 11.822], [5.579, 4.318, 12.437], [9.201, 5.213, 7.966], [2.44, 4.723, 12.347], [5.216, 5.236, 9.967], [3.167, 1.871, 7.417], [7.318, 8.254, 6.083], [9.841, 2.393, 24.322], [8.486, 9.396, 25.783], [3.235, 5.892, 25.793], [8.486, 5.892, 25.784], [9.854, 5.891, 24.316], [7.184, 4.14, 25.422], [9.854, 9.394, 24.314], [1.394, 4.463, 20.848], [6.99, 2.23, 21.839], [4.152, 1.041, 20.123], [1.939, 7.642, 25.423], [7.191, 7.643, 25.414], [9.116, 0.851, 19.918], [8.427, 0.656, 23.833], [6.036, 2.395, 25.851], [0.567, 2.489, 16.739], [7.981, 7.62, 21.682], [3.178, 4.135, 23.842], [1.354, 2.711, 18.652], [1.931, 0.644, 25.43], [9.367, 2.426, 17.652], [1.946, 9.379, 21.959], [4.362, 9.373, 22.161], [1.039, 8.914, 18.67], [0.493, 9.142, 20.618], [0.784, 2.393, 25.852], [5.706, 4.14, 24.038], [8.135, 4.246, 21.74], [3.093, 4.044, 21.782], [4.602, 5.893, 24.32], [0.458, 4.14, 24.04], [6.046, 5.898, 25.842], [1.896, 2.327, 21.937], [9.597, 2.372, 22.156], [3.19, 7.645, 23.838], [5.705, 0.647, 24.038], [4.589, 2.394, 24.329], [10.465, 9.068, 16.434], [3.022, 0.584, 21.75], [3.971, 5.885, 22.162], [6.047, 9.391, 25.844], [3.971, 5.79, 16.484], [5.716, 7.644, 24.026], [10.458, 1.047, 15.174], [7.184, 0.646, 25.421], [4.209, 3.62, 20.165], [4.601, 9.394, 24.322], [8.062, 1.098, 18.191], [3.227, 2.396, 25.811], [3.28, 7.731, 21.677], [8.428, 4.134, 23.834], [0.4, 2.556, 20.537], [0.794, 5.896, 25.847], [1.091, 5.958, 18.478], [3.235, 9.396, 25.794], [4.464, 2.394, 22.226], [0.458, 0.647, 24.039], [3.176, 0.656, 23.843], [2.884, 1.31, 18.574], [1.452, 0.605, 20.189], [1.933, 4.14, 25.429], [8.478, 2.395, 25.802], [2.313, 7.542, 16.78], [0.468, 7.643, 24.029], [9.603, 5.825, 22.159], [8.441, 7.645, 23.829], [8.239, 0.528, 21.765], [0.05, 5.899, 20.287], [9.689, 9.558, 22.155], [0.794, 9.39, 25.845], [9.443, 4.136, 20.152], [7.068, 5.9, 21.968], [5.656, 2.589, 20.517], [2.717, 9.59, 15.296], [3.892, 2.315, 17.182], [6.921, 7.454, 19.77], [1.886, 9.317, 17.101], [3.548, 7.074, 19.456], [7.761, 9.639, 17.943], [6.635, 4.02, 20.222], [7.4, 7.851, 18.127], [3.576, 5.878, 12.038], [4.937, 3.614, 14.926], [4.5, 4.023, 16.705], [5.533, 10.017, 15.658], [8.911, 1.561, 14.502], [3.359, 9.875, 17.991], [9.605, 7.641, 15.726], [9.464, 7.696, 20.247], [3.286, 4.48, 18.272], [10.245, 8.234, 14.017], [2.826, 6.215, 18.072], [8.917, 6.982, 17.497], [1.398, 7.27, 21.002], [6.416, 1.639, 19.13], [4.72, 7.577, 14.631], [7.139, 9.444, 21.64], [1.467, 0.71, 17.104], [4.417, 9.251, 14.606], [1.641, 4.04, 15.9], [10.33, 5.966, 15.377], [7.997, 8.018, 15.278], [6.065, 7.433, 17.214], [7.785, 1.538, 15.833]]}, "structure_after_r2SCAN": {"cell_angstrom": [10.5, 10.5, 31.0], "elements": "O Si O O O O Si O O O Si O O O Si O O Si O Si O Si O O O Si O Si Si O Si Si O O O O Si O O O O O Si O O O O O Si Si Si Si O O O O O O O O Si O O Si Si Si O O Si O Si O Hf O O O Hf Hf Hf O O O Hf Hf O O O Hf Hf O O Hf O O O O Hf O O Hf Hf Hf O O O O O O Hf O Hf O O O O O Hf O Hf Hf O Hf O Hf O O O O O O Hf O Hf O O O O O Hf Hf O O O O Mo O O O W O O O Mo O O W O W O W O O O W O O O O O O W O O O O O", "tags": "10101111011001011011101010001011110111000010000100101010010000010110110022222221112212211212111112211222112221112121212121212121221122121211121111111111111111111111111111111111", "positions_angstrom": [[6.912, 3.804, 17.264], [9.276, 6.598, 8.865], [1.268, 10.124, 9.962], [2.996, 5.014, 5.148], [7.738, 2.755, 10.923], [8.27, 5.096, 12.52], [0.942, 4.501, 14.902], [10.577, 9.778, 12.097], [1.563, 6.036, 6.879], [8.638, 6.377, 10.325], [0.092, 0.295, 10.852], [9.256, 2.443, 7.432], [2.486, 1.594, 8.872], [8.932, 10.331, 13.876], [8.118, 1.306, 7.321], [9.039, 0.437, 10.413], [1.419, 4.915, 13.395], [5.619, 5.34, 8.419], [3.633, 0.726, 11.114], [2.739, 0.312, 9.825], [8.855, 2.544, 13.183], [3.418, 9.474, 7.402], [3.378, 3.332, 13.114], [8.483, 7.932, 8.346], [5.298, 1.596, 13.016], [4.455, 5.193, 5.851], [5.246, 6.572, 5.488], [1.819, 4.564, 6.215], [4.961, 3.128, 13.346], [4.248, 5.209, 7.509], [5.047, 0.465, 11.883], [0.743, 3.324, 10.344], [10.405, 3.246, 15.058], [9.978, 4.005, 11.069], [0.328, 7.123, 8.811], [8.55, 7.934, 12.468], [9.6, 9.006, 13.123], [2.058, 4.061, 10.922], [0.644, 3.569, 8.72], [4.739, 2.2, 7.565], [10.146, 8.079, 6.437], [4.772, 8.794, 6.826], [7.985, 6.55, 11.801], [6.522, 4.073, 7.9], [7.016, 1.912, 6.287], [3.622, 9.763, 9.005], [6.17, 6.789, 7.947], [6.379, 0.452, 10.966], [5.922, 2.996, 6.809], [5.887, 7.631, 6.573], [7.623, 1.252, 10.308], [8.675, 8.676, 6.921], [4.878, 9.549, 12.644], [8.685, 10.321, 6.97], [0.684, 1.811, 10.983], [0.257, 4.085, 6.112], [2.465, 3.141, 6.737], [6.357, 6.661, 11.782], [2.119, 8.528, 7.255], [7.323, 1.287, 8.736], [10.026, 3.853, 7.566], [3.101, 0.407, 6.669], [5.366, 3.873, 5.549], [5.255, 5.491, 11.56], [0.922, 7.451, 7.318], [8.683, 3.616, 11.952], [5.719, 4.137, 12.333], [9.201, 5.213, 7.966], [2.617, 4.552, 12.362], [5.278, 5.217, 9.965], [3.167, 1.871, 7.417], [7.318, 8.254, 6.083], [10.859, 2.356, 24.488], [9.504, 9.359, 25.949], [4.254, 5.855, 25.959], [9.504, 5.855, 25.95], [10.872, 5.854, 24.482], [8.203, 4.103, 25.588], [10.872, 9.357, 24.48], [2.395, 4.406, 20.979], [7.953, 2.203, 22.008], [4.988, 1.154, 20.216], [2.957, 7.605, 25.588], [8.209, 7.606, 25.58], [10.019, 0.896, 20.078], [9.446, 0.619, 23.998], [7.054, 2.358, 26.016], [1.291, 2.348, 16.806], [8.975, 7.589, 21.851], [4.196, 4.098, 24.007], [2.14, 2.589, 18.73], [2.95, 0.607, 25.596], [10.139, 2.413, 17.742], [2.95, 9.332, 22.126], [5.362, 9.344, 22.299], [1.85, 8.853, 18.8], [1.477, 9.076, 20.801], [1.802, 2.356, 26.018], [6.725, 4.103, 24.204], [9.14, 4.197, 21.905], [4.069, 4.015, 21.955], [5.62, 5.856, 24.486], [1.476, 4.103, 24.205], [7.064, 5.861, 26.008], [2.879, 2.281, 22.086], [10.587, 2.339, 22.327], [4.208, 7.608, 24.004], [6.724, 0.61, 24.204], [5.608, 2.357, 24.495], [11.345, 8.769, 16.51], [4.001, 0.556, 21.894], [4.954, 5.851, 22.36], [7.065, 9.354, 26.01], [4.896, 5.634, 16.585], [6.735, 7.607, 24.192], [10.966, 0.905, 15.31], [8.203, 0.608, 25.587], [5.262, 3.763, 20.374], [5.619, 9.357, 24.488], [8.896, 1.077, 18.382], [4.246, 2.358, 25.976], [4.284, 7.689, 21.857], [9.447, 4.097, 24.0], [1.364, 2.515, 20.694], [1.813, 5.859, 26.012], [2.084, 5.881, 18.634], [4.253, 9.359, 25.96], [5.45, 2.367, 22.374], [1.476, 0.61, 24.205], [4.195, 0.619, 24.009], [3.702, 1.225, 18.662], [2.381, 0.527, 20.354], [2.951, 4.103, 25.595], [9.496, 2.358, 25.967], [3.331, 7.469, 17.008], [1.486, 7.606, 24.195], [10.631, 5.766, 22.33], [9.459, 7.608, 23.994], [9.21, 0.515, 21.936], [1.044, 5.849, 20.447], [10.691, 9.543, 22.312], [1.812, 9.353, 26.011], [10.438, 4.096, 20.316], [8.084, 5.854, 22.134], [6.622, 2.621, 20.682], [3.328, 9.428, 15.367], [4.636, 2.155, 17.175], [7.855, 7.479, 19.982], [2.716, 9.202, 17.235], [4.547, 6.878, 19.614], [8.619, 9.621, 18.175], [7.709, 3.959, 20.331], [8.159, 7.847, 18.292], [3.712, 5.735, 12.048], [5.404, 3.456, 14.864], [5.313, 3.83, 16.7], [6.182, 9.767, 15.263], [9.41, 1.478, 14.675], [4.198, 9.811, 18.086], [10.184, 7.569, 15.868], [10.453, 7.629, 20.437], [4.203, 4.283, 18.335], [10.555, 8.114, 14.072], [3.819, 6.071, 18.21], [9.617, 6.873, 17.676], [2.415, 7.222, 21.147], [7.254, 1.595, 19.291], [5.177, 7.319, 14.445], [8.134, 9.415, 21.859], [2.222, 0.573, 17.193], [4.889, 9.003, 14.449], [2.114, 3.991, 15.911], [10.686, 5.824, 15.462], [8.578, 8.185, 15.753], [6.69, 7.494, 17.559], [8.371, 1.44, 16.071]]}, "run_times": ["melt and quench of 2 cells with the learned potential PET-MAD, 64 runs (176 atoms): 2,081 to 5,469 s each on 4 vCPUs (AMD EPYC, Intel Xeon).", "r²SCAN relaxation, 127 runs (176 atoms): 154 to 815 s each on 16 vCPUs (AMD EPYC, Intel Xeon).", "HSE06 single point, 4 runs (176 atoms): 682 to 804 s each on 16 vCPUs (AMD EPYC, Intel Xeon)."]}